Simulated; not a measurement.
{"formula": "Mg5MnRh6", "space_group": "Cmmm", "property": "orbital make-up of the electronic states", "method": {"name": "r²SCAN, with Löwdin's projections of the states", "program": "our DFT code", "known_error": "In our tests on 61 crystals, our DFT code and VASP agreed within 0.05 eV on a centre and 1 point on a share nine times in ten, but another choice of orbitals often changes a share by 10 to 60% of itself, and typically moves a centre by 0.1 eV, or by 0.3 for an early metal's d and 0.7 for a metal's p."}, "notes": ["Our DFT code projects the states on free atoms' orbitals, made orthogonal by Löwdin's method, and our own script averages over energy, so counts and shares are approximate.", "A shell's centre is the mean energy of the middle 80% of its filled states, over all its element's atoms, and its marks are the means around their 10% and 90% points. Its count includes its share of the bonds, so a formally empty shell has one too.", "Energies are from the Fermi level, and states are counted down to −12 eV. A shell may have gaps between its marks, so its centre is a mean and needn't be a level. Weight in a distant band can pull a mark far out, and the centre too.", "Densities of states are of both spins, and are converged to about 5%, except beside narrow peaks and in dips. Those at the Fermi level are averaged over about 0.1 eV, so beside a steep edge they take in its tail.", "The rest of the states lies in shells that aren't named, such as most elements' outer s, or in no orbital, as between the atoms. Most metals' empty p shells aren't projected on, so their neighbours' counts and shares take in part of that weight.", "These calculations were built for searches that have targets. A number that is said to meet or count for no target, or not to be judged, is one that we don't rely on.", "The remaining notes are on the crystal's structure and ground state.", "r²SCAN can give a metal moments that are too large, or that the real one lacks, and can choose the wrong order."], "structure": {"cell": {"a": 4.345, "b": 13.039, "c": 6.154}, "sites": [["Mg", "2a", 0, 0, 0], ["Mg", "4i", 0, 0.3333, 0], ["Mg", "4j", 0, 0.3318, 0.5], ["Mn", "2d", 0, 0, 0.5], ["Rh", "4l", 0, 0.5, 0.2584], ["Rh", "8n", 0, 0.1634, 0.2528]], "relaxed_in": "r²SCAN", "starting_structure": "a calculated one from the Alexandria database"}, "values": {"filled_shells": {"Mn 3d": {"electrons_per_atom": 5.5, "centre_eV": -2.72, "lower_mark_eV": -4.2, "upper_mark_eV": -0.8}, "Rh 4d": {"electrons_per_atom": 8.8, "centre_eV": -1.94, "lower_mark_eV": -3.6, "upper_mark_eV": -0.6}}, "states_at_the_fermi_level_per_eV_per_atom": 0.46, "mean_states_per_eV_per_atom_in_ranges_from_the_fermi_level": {"−1.5 to 0 eV": 1.4, "−0.3 to 0 eV": 0.58, "0 to 0.3 eV": 0.45, "0 to 1.5 eV": 0.29}, "shares_at_the_fermi_level_percent": {"Rh 4d": 63, "Mn 3d": 8, "the rest": 29}, "states_at_the_fermi_level_per_eV_per_atom_of_its_element": {"Mn 3d": 0.43, "Rh 4d": 0.59}}, "ground_state": {"method": "r²SCAN", "program": "our DFT code", "energy_above_hull_meV_per_atom": 0, "magnetic_order": "antiferromagnetic"}, "repeats": [{"of": "the analysis of the shells", "report": ["Our own script projected VASP's r²SCAN states of our DFT code's structure on free atoms' orbitals, made orthogonal by Löwdin's method, so counts and shares are approximate.", "Against our DFT code on the same structure, VASP finds moments that differ by up to 7.40 μB.", "This run departs from the one that found the crystal's state: a moment differs by 7.41 μB. So one of the two isn't converged, or they are in different states. Both runs are VASP's, so its figures, which follow, aren't judged. Filled states per atom, of the shells that this analysis covers, with their centre, and in brackets their mean energies around the 10% and the 90% mark: Mn 3d, 5.5 electrons at −2.73 eV (−4.19 to −0.80); Rh 4d, 8.8 electrons at −1.94 eV (−3.64 to −0.62). Energies are from the Fermi level, and states are counted down to −12 eV. A shell may have gaps between its marks, and a little weight in a distant band can pull either one far out."]}, {"of": "the analysis of the Fermi level", "report": ["Our own script projected VASP's r²SCAN states of our DFT code's structure on free atoms' orbitals, made orthogonal by Löwdin's method, so counts and shares are approximate.", "Against our DFT code on the same structure, VASP finds moments that differ by up to 7.40 μB.", "This run departs from the one that found the crystal's state: a moment differs by 7.41 μB. So one of the two isn't converged, or they are in different states. Both runs are VASP's, so its figures, which follow, aren't judged. States at the Fermi level, per eV and per atom of each element: Mn 3d 0.432 and Rh 4d 0.594. So the states there are 8% Mn 3d, 63% Rh 4d and 29% in other orbitals. All the states, of both spins, per eV and atom: 0.469 at the Fermi level. Below it they average 0.586 over 0.3 eV and 1.404 over 1.5 eV, and above it 0.455 and 0.291. Within 1.5 eV of the Fermi level, and averaged over about 0.1 eV, that density is highest (1.98) at −1.10 eV, and stays above half of that from −1.93 to −0.33 eV, which reaches beyond those 1.5 eV. It is lowest (0.17) at +1.40 eV."]}], "notes_on_the_results": {"notes": ["Within 1.5 eV of the Fermi level the density of states, per eV and atom and averaged over about 0.1 eV, is highest (1.98) at −1.10 eV. It stays above half of that from −1.93 to −0.33 eV, which reaches beyond those 1.5 eV. Within 1.5 eV of the Fermi level it is lowest (0.17) at +1.20 eV."]}, "run_times": {"this_property": ["Our DFT code, r²SCAN single point with density of states (24 atoms, 150 k-points, 10×10×10 k-mesh for the density of states, spin-polarised): 8.0 min on 16 vCPUs (AMD EPYC)."]}}